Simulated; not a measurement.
{"formula": "Ce2WC2", "space_group": "P4_2/mnm", "property": "magnetic ordering temperature, exchange couplings and magnons", "method": {"name": "r²SCAN linear response, with a classical Monte Carlo", "program": "The DFT code and UppASD 6.0.2"}, "notes": ["The spins are turned slightly, with all the electrons free to relax, and the energy is mapped on E = −Σ J e·e over pairs of unit vectors, so a positive J favours parallel spins.", "The response is on a k-mesh of 405 points, with 212 empty bands and a smearing of 0.1 eV.", "The Curie–Weiss temperature is much rougher than an ordering temperature, and can have the wrong sign where couplings compete.", "The remaining notes are on the crystal's structure and ground state.", "r²SCAN leaves the 4f electron of trivalent Ce at the Fermi level, which can make an insulator a metal. A partly filled 4f shell has several states in r²SCAN, and a calculation can end in one that is up to 0.1 eV per atom above the lowest."], "caution": "Some of these results are doubtful; see the notes after them.", "values": {"neel_temperature_K": null}, "structure": {"cell": {"a": 5.656, "c": 10.497}, "sites": [["Ce", "8j", 0.1866, 0.1866, 0.3432], ["W", "4f", 0.1792, 0.1792, 0], ["C", "4c", 0, 0.5, 0], ["C", "4e", 0, 0, 0.1431]], "relaxed_in": "r²SCAN", "starting_structure": "a calculated one from the Materials Project"}, "ground_state": {"method": "r²SCAN", "program": "dft", "energy_above_hull_meV_per_atom": 0, "magnetic_order": "antiferromagnetic", "kind_of_order_is_decided_in_this_method": false}, "notes_on_the_results": {"notes": ["Because of the f moments of Ce, none of the figures below is given as a value.", "In this calculation it is a metal. Its spins are Ce 0.58 μB, with what they induce around them. Spin–orbit coupling is left out, and the functional describes the f moments of Ce badly, so what follows may be far from the truth.", "The chief couplings in meV, each with the first atom's number of such neighbours and how their spins lie: Ce–Ce +4.18 (1 at 2.99 Å, parallel), +1.42 (1 at 3.29 Å, opposed), +5.23 (4 at 3.51 Å, parallel), +3.57 (2 at 4.13 Å, parallel), −0.32 (4 at 5.66 Å, parallel), −0.44 (4 at 6.01 Å, parallel), −0.17 (8 at 6.01 Å, opposed), +0.09 (1 at 6.01 Å, opposed).", "All of one atom's couplings add up to: Ce +31.8 meV. In such a sum each counts as positive where it favours this order. The model fades them out between 7 and 14 Å, and each sum is of the faded ones, though the chief couplings are given whole. In the model, parallel spins lie 1.7 meV per spin above this order, with the structure held.", "In the model this order is stable against every small turn, so no spiral, canting or other order lies lower.", "In a classical Monte Carlo (UppASD) it orders at 81 K, against 123 K in mean field. Moments this small change their size as they turn, which the model leaves out, so the temperatures may be wrong by a factor of two or more. The Curie–Weiss temperature is +110 K.", "Magnons, by UppASD's linear spin-wave theory without anisotropy: their band is 155 meV wide, and long waves travel at 9.5 km/s in the fastest direction and 3.9 in the slowest. The higher magnons would be broadened by the electrons' spin flips.", "The remaining notes are on the crystal's structure and ground state.", "The magnetic order is undecided, since the lowest states are too close to rank with confidence. DFT often gives a metal weak moments that the real one lacks, so this one's may not be real."]}, "run_times": {"this_property": ["r²SCAN single point (20 atoms, 75 k-points, spin-polarised, light settings): 2.7 min on 4 vCPUs (AMD EPYC).", "r²SCAN single point with exchange couplings (20 atoms, 405 k-points, spin-polarised): 54 min on 32 vCPUs (AMD EPYC).", "UppASD, classical Heisenberg Monte Carlo temperature scan with the model's ground state and spin waves (8 spins and 1,104 couplings per cell, supercells of some thousands of spins): 56 s on 16 vCPUs (AMD EPYC).", "Together these used 29 vCPU-hours."]}}